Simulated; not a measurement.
{"formula": "NaBaP3O9", "space_group": "P2_12_12_1", "property": "the band gap as a Kohn–Sham gap plus an explicit derivative discontinuity", "method": {"name": "the GLLB-SC potential, starting from the crystal as relaxed in r²SCAN", "program": "GPAW 26.7.0", "in_general": "Kuisma and colleagues' potential (2010) models exact exchange, and jumps when an electron is added. It runs self-consistently on the ground state's structure, in any antiferromagnetic order, without spin–orbit coupling. Against measured gaps (Tran and Blaha's list, 2017), at measured cells, ours err by 0.35 eV without bias for 29 common s–p semiconductors. They average 0.8 eV too high for 19 wide-gap insulators, and 0.9 too low for four copper(I) compounds. GPAW gives the levels and the discontinuity, and our own scripts find the band edges. Any check in JDFTx uses pseudopotentials from an atomic solver of our own, since it can't read GPAW's files."}, "values": {"band_gap_in_GLLB-SC_in_eV": null, "excess_of_the_least_direct_gap_over_the_band_gap_in_GLLB-SC_in_eV": null}, "structure": {"cell": {"a": 5.773, "b": 11.09, "c": 12.32}, "sites": [["Na", "4a", 0.102, 0.0245, 0.3647], ["Ba", "4a", 0.0965, 0.3925, 0.4176], ["P", "4a", 0.09, 0.2996, 0.6854], ["P", "4a", 0.1022, 0.6512, 0.6438], ["P", "4a", 0.115, 0.9121, 0.6292], ["O", "4a", 0.0106, 0.0611, 0.9275], ["O", "4a", 0.0218, 0.999, 0.5481], ["O", "4a", 0.0846, 0.1805, 0.7593], ["O", "4a", 0.0816, 0.4028, 0.7766], ["O", "4a", 0.1062, 0.7785, 0.58], ["O", "4a", 0.1224, 0.8038, 0.8846], ["O", "4a", 0.1576, 0.062, 0.1807], ["O", "4a", 0.169, 0.3741, 0.1943], ["O", "4a", 0.1845, 0.6931, 0.1271]], "relaxed_in": "r²SCAN", "starting_structure": "a measured one from the Crystallography Open Database"}, "notes_on_the_results": {"notes": ["Band gap in GLLB-SC, by GPAW, on the structure that r²SCAN gave: not settled, since the electrons did not reach self-consistency."]}, "run_times": {"this_calculation": ["GPAW, GLLB-SC ground state and band-edge search, with its SCF unconverged (56 atoms, 12 k-points): 2.4 h on 16 vCPUs (AMD EPYC)."]}}